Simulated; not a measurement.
{"formula": "Ba2SbO2SBr", "space_group": "P2_1/m", "property": "relaxed structure and formation energy", "method": {"name": "r²SCAN+rVV10", "program": "dft"}, "notes": ["A learned potential took the relaxation's first steps, and DFT finished it. No distortion of lower symmetry was looked for, except any that an order of spins or orbitals brings, so the crystal may be unstable against one.", "The values with spin–orbit coupling rest on a further run, with no atom moved. All the others leave it out.", "The hull is built from a list of measured and predicted phases of these elements, in the same method. Most of those were relaxed by a learned potential and then loosely by DFT, which in a few left the potential's cell as it was.", "A label such as Ba1 counts that element's sites, in the structure's order.", "Our list of phases has no other structure of this formula, so none was compared.", "The gap in r²SCAN+rVV10 is typically 20 to 30% too narrow, by our tests."], "structure": {"cell": {"a": 7.712, "b": 5.961, "c": 7.825, "beta": 92.65}, "sites": [["Ba", "2e", 0.0778, 0.25, 0.3276], ["Ba", "2e", 0.3224, 0.25, 0.8232], ["Sb", "2e", 0.6385, 0.25, 0.4753], ["O", "4f", 0.2016, 0.5103, 0.5769], ["S", "2e", 0.478, 0.25, 0.1995], ["Br", "2e", 0.8896, 0.25, 0.8948]], "relaxed_in": "r²SCAN+rVV10", "before_relaxation": {"source": "a calculated one from the Open Quantum Materials Database", "space_group": "P2_1/m", "cell": {"a": 7.765, "b": 6.028, "c": 7.931, "beta": 92.98}, "sites": [["Ba", "2e", 0.0784, 0.25, 0.3286], ["Ba", "2e", 0.3254, 0.25, 0.823], ["Sb", "2e", 0.6374, 0.25, 0.4731], ["O", "4f", 0.2021, 0.5105, 0.5786], ["S", "2e", 0.4755, 0.25, 0.1989], ["Br", "2e", 0.8919, 0.25, 0.8948]]}}, "values": {"formation_energy_eV_per_atom": -2.3, "energy_above_hull_meV_per_atom": 11, "cohesive_energy_eV_per_atom": 4.8, "band_gap_eV": 3.0, "gap_is_direct": false, "least_direct_gap_eV": 3.29, "density_g_per_cm3": 4.99, "volume_Å3_per_atom": 25.67, "magnetic_order": "none", "formation_energy_with_spin_orbit_eV_per_atom": -2.296, "band_gap_with_spin_orbit_eV": 2.99, "least_direct_gap_with_spin_orbit_eV": 3.27, "dimensions_of_bonding": 3, "is_polar": false, "nearest_neighbours_Å": {"Sb–O": 1.94, "Sb–S": 2.44, "Ba–O": 2.61, "Ba–Br": 3.41}, "neighbours": {"Ba1": "4 O (2 at 2.64 and 2 at 2.72 Å), 1 S at 3.29 Å, 3 Br (2 at 3.47 and 1 at 3.62 Å) and 1 Sb at 3.63 Å", "Ba2": "2 O at 2.61 Å (73° apart), 3 S (1 at 3.13 and 2 at 3.36 Å), 3 Br (1 at 3.41 and 2 at 4.09 Å) and 3 Sb (1 at 3.74 and 2 at 3.81 Å) [1 more Br at 4.38 Å]", "Sb": "2 O at 1.94 Å (95° apart) and 1 S at 2.44 Å [SbO₂S trigonal pyramid]", "O": "1 Sb at 1.94 Å and 3 Ba (1 at 2.61, 1 at 2.64 and 1 at 2.72 Å)", "S": "1 Sb at 2.44 Å and 4 Ba (1 at 3.13, 1 at 3.29 and 2 at 3.36 Å)", "Br": "6 Ba (4 at 3.41 to 3.62 and 2 at 4.09 Å)"}, "shortest_distances_of_other_pairs_Å": {"Sb–Sb": 3.7}, "lowest_mixture_of_other_formulas": [{"formula": "BaSbO2Br", "space_group": "Cmcm", "share_of_atoms": 0.714, "formation_energy_eV_per_atom": -2.256, "structure_is_from": "OQMD"}, {"formula": "BaS", "space_group": "Fm-3m", "share_of_atoms": 0.286, "formation_energy_eV_per_atom": -2.448, "structure_is_from": "the Materials Project"}], "energy_above_that_mixture_meV_per_atom": 11}, "notes_on_the_results": {"notes": ["Through its 4 O, 1 S and 3 Br, Ba1 shares faces with 3 Ba, edges with 5 Ba and 1 Sb, and corners with 6 Ba and 3 Sb. Through its 2 O, 3 S and 3 Br, Ba2 shares faces with 3 Ba, edges with 7 Ba and 2 Sb, and corners with 4 Ba and 1 Sb. Through its 2 O and 1 S, Sb shares edges with 3 Ba, and corners with 4 Ba.", "The formation energy is relative to bcc Ba, rhombohedral Sb, O₂ molecules, orthorhombic S₈ and solid Br₂.", "No moments survive from a start with parallel spins.", "The band gap is indirect, from a point near k = (0, 0.13, 0.5) to Γ. The least direct gap lies at a point near k = (0.11, 0, −0.22). Here k is in the reciprocal axes of the conventional cell."], "on_the_method": {"known_error": "On compounds with a large volume per atom in our tests, it missed measured formation enthalpies by 0.06 eV per atom and volumes by 1.7% on average. Its competing phases and elements may have used any of our builds. Put on one zero, their energies agreed within 0.13 meV per atom in nine of ten, but about one magnetic run in fifty ended in another state."}}, "run_times": {"relaxation_and_ground_state": ["The learned potential PET-MAD, first guess at the structure, which DFT may not use (14 atoms): 15 s on 4 vCPUs (AMD EPYC).", "r²SCAN+rVV10 single point, 2 runs (14 atoms): 18 s (16 k-points) and 40 s (32 k-points, spin-polarised) on 4 vCPUs (Intel Xeon).", "r²SCAN+rVV10 single point (14 atoms, 120 k-points): 6 s on 16 vCPUs (AMD EPYC).", "r²SCAN+rVV10 relaxation (14 atoms, 32 k-points, 6 steps): 6 s on 16 vCPUs (AMD EPYC).", "r²SCAN+rVV10 single point with band energies, 2 runs (14 atoms, 32 k-points): 6 s (bands at 72 k-points) and 21 s (bands at 45 k-points) on 16 vCPUs.", "r²SCAN+rVV10+SOC single point with band energies (14 atoms, 16 k-points, bands at 16 k-points): 15 s on 16 vCPUs (Intel Xeon).", "Together these used 19 vCPU-minutes."]}}